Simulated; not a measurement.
{"material": "amorphous SiO₂/largely crystalline HfO₂ with an oxide layer of 75% Gd and 25% B", "family": "dipole layers between amorphous silica and largely crystalline hafnia", "design": {"dopant": "B", "codopant": "Gd", "share": 75}, "added_cations_1e14_per_cm2": {"B": 1.81, "Gd": 5.44}, "method": "Learned potentials made this structure. NEP89 quenched the two films, and PET-MAD relaxed them, and then, with every mass set to 25 u, melted the middle of the stack at 5000 K, held it at 3200 K for 4.5 ps, cooled it to 1400 K in 9 ps and then to 100 K, and relaxed it. r²SCAN in VASP at 420 eV (PAW, Γ point, dipole correction) then relaxed it for up to 12 steps, towards 0.12 eV/Å. Atoms tagged 0 stayed where the potentials put them, and those tagged 2 moved as one body. A threshold shift is the vacuum step of a blank, which is the same stack with a layer of HfO₂, less this stack's. The learned potential is poor for open 4f shells, so it melted Y in place of Gd, and only the DFT relaxation tells the two apart. There Gd is trivalent, with its 4f electrons held in the core, so their levels are left out of the gap. Our DFT code has no PAW file of Eu, Gd or Yb with 4f in the core, so VASP calculated these cells. The undoped ones are our DFT code's.", "check_against_measurements": "This method missed its check: for six elements, differences between mean shifts were 0.32 V off, where 0.25 was allowed and predicting no change gives 0.44. That supports a large change's direction, and not its size. The other quantities are unchecked. No measured shift was compared for B. Measured with Gd alone, in other stacks: about −0.35 V from a cap of unknown dose, though +0.11 V without the gate's silicon overlayer (Caraveo-Frescas et al., Applied Physics Letters, 2012).", "limits": "There is no silicon channel, gate metal or fixed charge, and the layer was put at the interface by hand. The potentials have no explicit long-range electrostatics. PET-MAD's energies favour large dipoles more than r²SCAN's do, so it probably exaggerates differences between layers. The slab's free faces can set its gap. The melt's height is fixed by an assumed volume for each oxide, which the added thickness mostly repeats.", "note": "This is one small glass. Its step scatters from glass to glass by 0.6 to 1.2 V, depending on the layer, so only the mean of many is a prediction. A state's shares are of its weight inside VASP's PAW spheres, and another division would give other shares.", "zero_of_the_shifts": "The blank only adds HfO₂ to HfO₂, which should shift nothing, yet its vacuum step lies 0.26 ± 0.05 V from that of the stack with no layer, for an unknown cause. So the zero of these shifts is unsure by about that much, and those from the blank were mostly more negative than the measured ones.", "threshold_shift_of_all_cells_V": {"mean": -0.361, "standard_error": 0.087, "cells": 128, "mean_from_the_stack_with_no_layer": -0.096}, "r2SCAN": {"vacuum_step_hafnia_less_silica_eV": -0.781, "slab_gap_eV": 4.132, "highest_filled_state_shares": {"Si": 0.0, "O": 0.91, "Hf": 0.09, "B": 0.0, "Gd": 0.0}, "lowest_empty_state_shares": {"Si": 0.03, "O": 0.24, "Hf": 0.09, "B": 0.01, "Gd": 0.64}, "threshold_shift_V": -1.132, "largest_force_left_eV_per_angstrom": 0.244, "dopants": {"B": {"effective_coordination_number": 2.99, "oxygen_bond_angstrom": 1.371, "share_of_its_oxygens_on_Si": 0.33, "share_of_its_oxygens_on_Hf": 0.17}, "Gd": {"effective_coordination_number": 4.88, "oxygen_bond_angstrom": 2.254, "share_of_its_oxygens_on_Si": 0.54, "share_of_its_oxygens_on_Hf": 0.46}}, "Si_O_Si_bridges": 42, "oxygens_on_one_Si": 13, "O_O_bonds": 0}, "structure_from_the_learned_potentials": {"cell_angstrom": [10.5, 10.5, 29.0], "elements": "Si Si O O O O Si Si O Si Si Si O O Si O O O O O Si Si Si O Si Si O O Si Si O Si O O O O O Si Si O O O O O O O O O O O Si O Si O O O Si O O O Si O O O O O O O O Si Si O O O O O O O O Hf Hf O Hf Hf O O Hf O O Hf Hf O O O Hf O O O O O O O Hf O O Hf Hf Hf Hf O O Hf Hf O O O Hf Hf O O O O O O Hf O O Hf Hf O O O O Hf O O Hf O O O Hf O Hf O O B Gd O O O Gd O Gd Gd O O O B O O Gd O O Gd", "tags": "01010001011101111101010101100000111011110001101110110101101000011001101012222211222222211221121212121111111222211221222111212212121221111122111111111111111111111111", "positions_angstrom": [[0.085, 1.847, 6.215], [1.094, 8.21, 9.252], [5.733, 1.923, 8.877], [6.249, 0.171, 10.748], [9.48, 2.924, 5.584], [9.494, 8.159, 6.155], [8.336, 3.964, 6.21], [2.22, 8.714, 11.977], [6.788, 7.422, 5.925], [3.711, 3.268, 11.453], [6.431, 4.137, 12.511], [4.154, 6.877, 15.288], [6.843, 3.628, 5.636], [1.993, 7.128, 12.301], [6.335, 9.026, 10.015], [3.093, 1.831, 11.916], [8.076, 6.44, 10.746], [3.605, 9.392, 12.332], [8.656, 5.58, 6.106], [3.588, 5.811, 16.394], [0.212, 9.227, 6.506], [9.39, 3.69, 11.655], [4.4, 2.756, 8.482], [10.185, 2.449, 12.317], [8.275, 7.118, 6.587], [8.712, 7.496, 9.685], [1.699, 9.049, 10.491], [4.267, 8.167, 5.143], [3.259, 9.254, 5.894], [3.869, 7.798, 8.262], [1.657, 8.867, 5.782], [5.261, 3.991, 5.897], [6.856, 2.512, 18.014], [9.795, 5.025, 12.434], [1.558, 5.222, 14.147], [4.216, 2.88, 5.272], [6.187, 8.214, 11.559], [9.216, 0.39, 15.642], [6.995, 6.003, 14.731], [5.96, 5.512, 11.796], [1.594, 2.156, 5.666], [10.28, 0.24, 6.019], [2.362, 7.375, 8.69], [4.963, 8.152, 9.45], [3.414, 8.287, 15.514], [8.092, 7.309, 8.207], [7.75, 3.457, 11.894], [3.754, 3.337, 9.844], [5.205, 3.074, 12.182], [3.715, 9.208, 7.464], [6.936, 6.824, 11.844], [8.06, 8.884, 10.147], [5.203, 6.975, 5.822], [7.601, 6.796, 13.377], [8.313, 3.641, 7.791], [8.313, 1.485, 9.19], [6.832, 0.832, 9.259], [0.012, 2.103, 7.816], [10.328, 7.319, 9.736], [4.516, 6.73, 7.262], [3.172, 1.799, 5.943], [5.078, 5.465, 5.197], [3.427, 1.845, 7.554], [2.926, 4.565, 11.995], [9.706, 3.577, 10.023], [3.462, 0.288, 5.386], [4.916, 3.97, 7.509], [4.591, 1.186, 14.611], [6.551, 9.922, 8.536], [9.313, 2.744, 8.684], [2.588, 5.778, 13.035], [0.502, 9.185, 8.124], [0.391, 9.339, 20.096], [4.279, 4.206, 22.044], [1.802, 2.451, 23.802], [4.611, 5.956, 23.855], [9.861, 2.448, 23.856], [1.803, 5.953, 23.802], [9.292, 1.931, 16.175], [9.386, 6.144, 17.881], [3.168, 9.452, 22.329], [7.051, 9.454, 23.8], [5.756, 7.702, 23.43], [0.505, 4.198, 23.431], [4.279, 0.704, 22.045], [1.751, 7.703, 21.843], [0.504, 7.699, 23.43], [0.158, 7.901, 18.102], [8.153, 7.764, 18.192], [0.507, 0.699, 23.431], [8.419, 9.452, 22.328], [2.89, 4.28, 18.27], [4.192, 2.574, 16.449], [9.531, 0.7, 22.044], [4.362, 2.727, 18.518], [7.002, 7.699, 21.843], [5.016, 0.68, 18.139], [1.802, 9.451, 23.802], [5.302, 7.75, 18.157], [7.053, 5.954, 23.803], [7.715, 0.102, 15.169], [2.959, 9.431, 20.234], [6.902, 4.268, 19.665], [7.886, 0.354, 18.066], [5.508, 2.523, 20.148], [1.394, 7.588, 19.767], [1.495, 4.222, 19.695], [3.168, 5.955, 22.329], [5.754, 0.702, 23.431], [4.61, 9.452, 23.855], [7.049, 2.451, 23.8], [4.149, 9.36, 18.599], [9.371, 9.499, 18.639], [9.862, 5.95, 23.853], [1.751, 4.202, 21.845], [8.207, 2.452, 20.164], [8.418, 2.449, 22.33], [8.419, 5.95, 22.328], [4.608, 2.455, 23.857], [0.296, 5.853, 19.513], [2.669, 2.325, 19.95], [9.988, 9.884, 16.654], [9.529, 4.198, 22.045], [8.442, 4.42, 18.23], [3.169, 2.454, 22.328], [7.001, 0.701, 21.844], [0.428, 3.44, 18.202], [5.754, 4.203, 23.432], [9.064, 2.429, 18.152], [6.999, 4.203, 21.846], [5.375, 4.435, 18.228], [1.751, 0.704, 21.844], [9.53, 7.701, 22.041], [6.792, 7.694, 19.739], [8.102, 5.999, 20.192], [2.828, 5.943, 20.181], [6.695, 0.828, 19.704], [5.651, 9.518, 19.957], [4.28, 7.704, 22.042], [9.861, 9.449, 23.855], [1.563, 0.486, 19.686], [2.746, 7.7, 18.258], [4.18, 6.053, 18.535], [8.128, 9.468, 20.249], [10.26, 0.181, 14.313], [0.278, 9.455, 13.891], [6.339, 1.25, 16.365], [3.928, 6.244, 13.791], [2.351, 10.35, 17.901], [10.293, 0.967, 18.945], [1.876, 4.328, 16.248], [5.605, 6.028, 20.017], [9.995, 6.158, 14.231], [1.498, 8.658, 16.55], [1.132, 9.683, 12.833], [2.43, 2.367, 14.897], [0.271, 5.809, 16.41], [3.713, 2.016, 15.286], [5.788, 6.847, 15.373], [6.57, 4.504, 14.116], [4.889, 0.502, 12.504], [8.276, 5.932, 15.697], [0.194, 8.284, 14.518], [1.273, 1.549, 13.155]]}, "structure_after_r2SCAN": {"cell_angstrom": [10.5, 10.5, 29.0], "elements": "Si Si O O O O Si Si O Si Si Si O O Si O O O O O Si Si Si O Si Si O O Si Si O Si O O O O O Si Si O O O O O O O O O O O Si O Si O O O Si O O O Si O O O O O O O O Si Si O O O O O O O O Hf Hf O Hf Hf O O Hf O O Hf Hf O O O Hf O O O O O O O Hf O O Hf Hf Hf Hf O O Hf Hf O O O Hf Hf O O O O O O Hf O O Hf Hf O O O O Hf O O Hf O O O Hf O Hf O O B Gd O O O Gd O Gd Gd O O O B O O Gd O O Gd", "tags": "01010001011101111101010101100000111011110001101110110101101000011001101012222211222222211221121212121111111222211221222111212212121221111122111111111111111111111111", "positions_angstrom": [[0.085, 1.847, 6.215], [1.07, 8.178, 9.234], [5.733, 1.923, 8.877], [6.252, 0.132, 10.708], [9.48, 2.924, 5.584], [9.494, 8.159, 6.155], [8.336, 3.964, 6.21], [2.096, 8.472, 11.97], [6.788, 7.422, 5.925], [3.677, 3.069, 11.441], [6.36, 4.036, 12.423], [4.001, 6.595, 15.4], [6.843, 3.628, 5.636], [1.922, 6.875, 12.167], [6.349, 9.015, 9.983], [3.097, 1.6, 11.822], [8.048, 6.436, 10.788], [3.43, 9.171, 12.446], [8.656, 5.58, 6.106], [3.438, 5.377, 16.347], [0.212, 9.227, 6.506], [9.319, 3.524, 11.614], [4.4, 2.756, 8.482], [10.046, 2.216, 12.218], [8.275, 7.118, 6.587], [8.693, 7.456, 9.699], [1.664, 8.984, 10.501], [4.267, 8.167, 5.143], [3.259, 9.254, 5.894], [3.869, 7.798, 8.262], [1.657, 8.867, 5.782], [5.261, 3.991, 5.897], [6.466, 1.928, 18.0], [9.738, 4.835, 12.405], [1.482, 5.044, 14.131], [4.216, 2.88, 5.272], [6.164, 8.204, 11.578], [8.808, -0.137, 15.492], [6.833, 5.824, 14.729], [5.914, 5.448, 11.742], [1.594, 2.156, 5.666], [10.28, 0.24, 6.019], [2.362, 7.375, 8.69], [4.968, 8.152, 9.448], [3.286, 7.986, 15.803], [8.092, 7.309, 8.207], [7.675, 3.358, 11.791], [3.712, 3.28, 9.838], [5.171, 2.946, 12.132], [3.715, 9.208, 7.464], [6.87, 6.774, 11.866], [8.055, 8.856, 10.153], [5.203, 6.975, 5.822], [7.466, 6.681, 13.425], [8.313, 3.641, 7.791], [8.313, 1.48, 9.18], [6.831, 0.826, 9.234], [0.012, 2.103, 7.816], [10.309, 7.276, 9.708], [4.516, 6.73, 7.262], [3.172, 1.799, 5.943], [5.078, 5.465, 5.197], [3.427, 1.845, 7.554], [2.885, 4.34, 12.044], [9.726, 3.548, 10.013], [3.462, 0.288, 5.386], [4.916, 3.97, 7.509], [4.394, 0.894, 14.534], [6.579, 9.908, 8.503], [9.313, 2.744, 8.684], [2.509, 5.589, 13.015], [0.502, 9.185, 8.124], [-0.068, 8.719, 19.993], [3.81, 3.594, 21.978], [1.334, 1.838, 23.736], [4.143, 5.343, 23.79], [9.393, 1.836, 23.79], [1.334, 5.341, 23.736], [8.718, 1.346, 16.168], [9.023, 5.538, 17.776], [2.7, 8.84, 22.263], [6.583, 8.842, 23.734], [5.288, 7.089, 23.364], [0.036, 3.585, 23.365], [3.81, 0.091, 21.979], [1.283, 7.091, 21.777], [0.036, 7.087, 23.364], [-0.249, 7.321, 17.97], [7.756, 7.112, 18.184], [0.039, 0.086, 23.366], [7.951, 8.839, 22.263], [2.437, 3.744, 18.211], [3.662, 2.055, 16.453], [9.063, 0.088, 21.978], [3.877, 2.105, 18.522], [6.533, 7.087, 21.777], [4.566, 0.111, 18.1], [1.334, 8.838, 23.736], [4.894, 7.144, 18.168], [6.584, 5.342, 23.737], [7.334, -0.42, 14.905], [2.495, 8.854, 20.164], [6.466, 3.659, 19.612], [7.342, -0.351, 17.999], [5.069, 1.894, 20.093], [0.96, 7.0, 19.7], [1.064, 3.657, 19.661], [2.699, 5.342, 22.263], [5.286, 0.089, 23.365], [4.142, 8.839, 23.79], [6.581, 1.838, 23.735], [3.728, 8.773, 18.543], [8.898, 8.874, 18.534], [9.394, 5.337, 23.788], [1.283, 3.59, 21.78], [7.766, 1.834, 20.118], [7.95, 1.836, 22.264], [7.95, 5.337, 22.262], [4.14, 1.843, 23.791], [-0.12, 5.284, 19.426], [2.228, 1.741, 19.915], [9.483, 9.312, 16.532], [9.06, 3.585, 21.979], [8.016, 3.862, 18.168], [2.7, 1.842, 22.263], [6.533, 0.089, 21.778], [-0.075, 2.767, 18.373], [5.285, 3.591, 23.366], [8.627, 1.847, 18.154], [6.53, 3.591, 21.78], [4.907, 3.801, 18.236], [1.283, 0.092, 21.778], [9.061, 7.088, 21.976], [6.377, 7.078, 19.697], [7.644, 5.373, 20.17], [2.392, 5.372, 20.145], [6.238, 0.201, 19.663], [5.194, 8.921, 19.912], [3.812, 7.091, 21.976], [9.393, 8.837, 23.79], [1.067, -0.106, 19.654], [2.331, 7.117, 18.223], [3.774, 5.459, 18.539], [7.686, 8.853, 20.18], [9.978, -0.201, 14.254], [0.063, 9.11, 13.852], [6.014, 0.648, 16.345], [3.781, 6.162, 13.822], [1.918, 9.85, 17.889], [9.796, 0.3, 18.857], [1.775, 3.864, 16.073], [5.176, 5.416, 19.99], [9.847, 5.798, 14.284], [1.146, 8.236, 16.549], [0.903, 9.329, 12.782], [2.165, 1.94, 14.668], [-0.006, 5.104, 16.38], [3.401, 1.59, 15.192], [5.634, 6.612, 15.434], [6.465, 4.362, 14.033], [4.923, 0.129, 12.525], [8.075, 5.654, 15.727], [0.044, 7.921, 14.458], [1.16, 1.153, 12.862]]}, "run_times": ["melt and quench of 2 cells with the learned potential PET-MAD, 64 runs (164 atoms): 2,567 to 9,556 s each on 4 vCPUs (AMD EPYC, Intel Xeon).", "r²SCAN relaxation in VASP, 128 runs (164 atoms): 756 to 5,720 s each on 16 vCPUs (AMD EPYC, Intel Xeon).", "HSE06 single point in VASP, 4 runs (164 atoms): 1,456 to 2,248 s each on 16 vCPUs (AMD EPYC, Intel Xeon)."]}